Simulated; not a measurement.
{"series": "dissociative adsorption, as the site's atoms change (reaction: SiH₃Cl(g) → SiH₂Cl* + H*; crystal: Ge; face: (001)-2×1; cover of the other sites: H; site: the two atoms of one dimer)", "what_changes": "the site's atoms", "about": "These values are gathered from the members' own records, and the series may have further members that aren't given here. A pair of members is compared in the methods that have both. The methods disagree on it if two put it in opposite orders, each by more than any stated margin, and it's otherwise too close to tell if one is within that margin. Signs are counted likewise. A percentage is null where the mean size is within the margin. Agreement between methods doesn't show that they're right.", "quantities": [{"quantity": "the barrier from the lowest earlier minimum on the surface to the saddle, in eV"}, {"quantity": "the largest rise on the whole way from the reactants to the products, any desorption included, in eV"}, {"quantity": "the saddle's energy from the gas, in eV"}, {"quantity": "the adsorption energy, in eV", "methods_and_checks": ["Plane-wave PAW DFT on slabs in the DFT code, with no zero-point terms. A learned potential proposed the structures, r²SCAN+rVV10 converged them, and any other method is a single point on those. This sort of step missed our check against measurements. Against 3 measured activation energies of hydrides' and HCl's sticking on Si(001) and Ge(001), with zero-point terms added and the lowest of our mechanisms for each, r²SCAN+rVV10 was off by 0.33 eV on average (98% of their mean size), and too low in each. On the same structures the error was 0.26 eV (77%) in HSE06-D3(BJ), 0.21 eV (62%) in rev-vdW-DF2, 0.19 eV (57%) in RPBE. An apparent activation energy of sticking is only a rough measure of the saddle's energy from the gas. RPBE has no dispersion term, so can put a state that dispersion binds, as it does a large adsorbed molecule, far too high. The methods' agreement is therefore also counted without it. A value “on a cluster” is a hybrid's on the slab, corrected to the named method on a cluster that is cut from it, and so isn't independent of that hybrid's."], "members": [{"member": "at the two atoms of one dimer (bare Ge and bare Ge)", "r²SCAN+rVV10": -0.4, "HSE06-D3(BJ)": -0.5, "rev-vdW-DF2": -0.37, "RPBE": 0.08, "ωB97M-V on a cluster": -0.52}, {"member": "at the two atoms of one dimer (bare Ge and bare Sn)", "r²SCAN+rVV10": -0.45, "HSE06-D3(BJ)": -0.59, "rev-vdW-DF2": -0.42, "RPBE": 0.17, "ωB97M-V on a cluster": -0.6}], "agreement": {"margin": 0.03, "all methods but RPBE and ωB97M-V on a cluster": {"on_each_member's_sign": {"agree": 2, "disagree": 0}, "on_each_pair's_order": {"agree": 1, "disagree": 0}}, "all methods": {"on_each_member's_sign": {"agree": 0, "disagree": 2}, "on_each_pair's_order": {"agree": 0, "disagree": 1}}, "HSE06-D3(BJ) against r²SCAN+rVV10": {"on_each_member's_sign": {"agree": 2, "disagree": 0}, "on_each_pair's_order": {"agree": 1, "disagree": 0}, "mean_difference": -0.12, "mean_absolute_difference_as_percent_of_the_mean_size": 28.2, "mean_absolute_difference_in_changes_between_members_as_percent_of_their_mean_size": 80.0}, "rev-vdW-DF2 against r²SCAN+rVV10": {"on_each_member's_sign": {"agree": 2, "disagree": 0}, "on_each_pair's_order": {"agree": 1, "disagree": 0}, "mean_difference": 0.03, "mean_absolute_difference_as_percent_of_the_mean_size": 7.1, "mean_absolute_difference_in_changes_between_members_as_percent_of_their_mean_size": 0.0}, "RPBE against r²SCAN+rVV10": {"on_each_member's_sign": {"agree": 0, "disagree": 2}, "on_each_pair's_order": {"agree": 0, "disagree": 1}, "mean_difference": 0.55, "mean_absolute_difference_as_percent_of_the_mean_size": 129.4, "mean_absolute_difference_in_changes_between_members_as_percent_of_their_mean_size": 280.0}, "ωB97M-V on a cluster against r²SCAN+rVV10": {"on_each_member's_sign": {"agree": 2, "disagree": 0}, "on_each_pair's_order": {"agree": 1, "disagree": 0}, "mean_difference": -0.135, "mean_absolute_difference_as_percent_of_the_mean_size": 31.8, "mean_absolute_difference_in_changes_between_members_as_percent_of_their_mean_size": 60.0}}}, {"quantity": "the reaction energy, in eV", "methods_and_checks": ["Plane-wave PAW DFT on slabs in the DFT code, with no zero-point terms. A learned potential proposed the structures, r²SCAN+rVV10 converged them, and any other method is a single point on those. This sort of step missed our check against measurements. Against 3 measured activation energies of hydrides' and HCl's sticking on Si(001) and Ge(001), with zero-point terms added and the lowest of our mechanisms for each, r²SCAN+rVV10 was off by 0.33 eV on average (98% of their mean size), and too low in each. On the same structures the error was 0.26 eV (77%) in HSE06-D3(BJ), 0.21 eV (62%) in rev-vdW-DF2, 0.19 eV (57%) in RPBE. An apparent activation energy of sticking is only a rough measure of the saddle's energy from the gas. RPBE has no dispersion term, so can put a state that dispersion binds, as it does a large adsorbed molecule, far too high. The methods' agreement is therefore also counted without it. A value “on a cluster” is a hybrid's on the slab, corrected to the named method on a cluster that is cut from it, and so isn't independent of that hybrid's."], "members": [{"member": "at the two atoms of one dimer (bare Ge and bare Ge)", "r²SCAN+rVV10": -1.76, "HSE06-D3(BJ)": -1.87, "rev-vdW-DF2": -1.36, "RPBE": -0.95, "ωB97M-V on a cluster": -1.84}, {"member": "at the two atoms of one dimer (bare Ge and bare Sn)", "r²SCAN+rVV10": -1.39, "HSE06-D3(BJ)": -1.52, "rev-vdW-DF2": -0.99, "RPBE": -0.57, "ωB97M-V on a cluster": -1.52}], "agreement": {"margin": 0.03, "all methods but RPBE and ωB97M-V on a cluster": {"on_each_member's_sign": {"agree": 2, "disagree": 0}, "on_each_pair's_order": {"agree": 1, "disagree": 0}}, "all methods": {"on_each_member's_sign": {"agree": 2, "disagree": 0}, "on_each_pair's_order": {"agree": 1, "disagree": 0}}, "HSE06-D3(BJ) against r²SCAN+rVV10": {"on_each_member's_sign": {"agree": 2, "disagree": 0}, "on_each_pair's_order": {"agree": 1, "disagree": 0}, "mean_difference": -0.12, "mean_absolute_difference_as_percent_of_the_mean_size": 7.6, "mean_absolute_difference_in_changes_between_members_as_percent_of_their_mean_size": 5.4}, "rev-vdW-DF2 against r²SCAN+rVV10": {"on_each_member's_sign": {"agree": 2, "disagree": 0}, "on_each_pair's_order": {"agree": 1, "disagree": 0}, "mean_difference": 0.4, "mean_absolute_difference_as_percent_of_the_mean_size": 25.4, "mean_absolute_difference_in_changes_between_members_as_percent_of_their_mean_size": 0.0}, "RPBE against r²SCAN+rVV10": {"on_each_member's_sign": {"agree": 2, "disagree": 0}, "on_each_pair's_order": {"agree": 1, "disagree": 0}, "mean_difference": 0.815, "mean_absolute_difference_as_percent_of_the_mean_size": 51.7, "mean_absolute_difference_in_changes_between_members_as_percent_of_their_mean_size": 2.7}, "ωB97M-V on a cluster against r²SCAN+rVV10": {"on_each_member's_sign": {"agree": 2, "disagree": 0}, "on_each_pair's_order": {"agree": 1, "disagree": 0}, "mean_difference": -0.105, "mean_absolute_difference_as_percent_of_the_mean_size": 6.7, "mean_absolute_difference_in_changes_between_members_as_percent_of_their_mean_size": 13.5}}}]}